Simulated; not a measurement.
{"formula": "Ca3Rh4Sn4", "space_group": "I-43m", "property": "orbital make-up of the electronic states", "method": {"name": "r²SCAN, with Löwdin's projections of the states", "program": "our DFT code", "known_error": "In our tests on 61 crystals, our DFT code and VASP agreed within 0.05 eV on a centre and 1 point on a share nine times in ten, but another choice of orbitals often changes a share by 10 to 60% of itself, and typically moves a centre by 0.1 eV, or by 0.3 for an early metal's d and 0.7 for a metal's p."}, "notes": ["Our DFT code projects the states on free atoms' orbitals, made orthogonal by Löwdin's method, and our own script averages over energy, so counts and shares are approximate.", "A shell's centre is the mean energy of the middle 80% of its filled states, over all its element's atoms, and its marks are the means around their 10% and 90% points. Its count includes its share of the bonds, so a formally empty shell has one too.", "Energies are from the Fermi level, and states are counted down to −12 eV, or −17 for Sn 5s and Sn 5p. A shell may have gaps between its marks, so its centre is a mean and needn't be a level. Weight in a distant band can pull a mark far out, and the centre too.", "Densities of states are of both spins, and are converged to about 5%, except beside narrow peaks and in dips. Those at the Fermi level are averaged over about 0.1 eV, so beside a steep edge they take in its tail.", "The rest of the states lies in shells that aren't named, such as most elements' outer s, or in no orbital, as between the atoms. Most metals' empty p shells aren't projected on, so their neighbours' counts and shares take in part of that weight.", "The empty d shell of Ca is projected on for the shares, and not for the counts.", "The d shell of Ca is wide enough to take in part of the neighbours' states, so its weight at the Fermi level can be too high.", "These states are calculated without spin–orbit coupling, which would split Sn 5p."], "structure": {"cell": {"a": 7.984}, "sites": [["Ca", "6b", 0, 0.5, 0.5], ["Rh", "8c", 0.1277, 0.1277, 0.1277], ["Sn", "8c", 0.3095, 0.3095, 0.3095]], "relaxed_in": "r²SCAN", "starting_structure": "a calculated one, made by putting other elements into a structure from the Materials Project or the Crystallography Open Database and relaxing it with the learned potential PET-OMat"}, "values": {"filled_shells": {"Rh 4d": {"electrons_per_atom": 8.5, "centre_eV": -2.55, "lower_mark_eV": -4.3, "upper_mark_eV": -1.1}, "Sn 5s": {"electrons_per_atom": 1.5, "centre_eV": -7.82, "lower_mark_eV": -8.9, "upper_mark_eV": -3.9}, "Sn 5p": {"electrons_per_atom": 3.0, "centre_eV": -2.88, "lower_mark_eV": -4.5, "upper_mark_eV": -0.7}}, "states_at_the_fermi_level_per_eV_per_atom": 0.41, "mean_states_per_eV_per_atom_in_ranges_from_the_fermi_level": {"−1.5 to 0 eV": 0.56, "−0.3 to 0 eV": 0.47, "0 to 0.3 eV": 0.34, "0 to 1.5 eV": 0.46}, "shares_at_the_fermi_level_percent": {"Rh 4d": 36, "Sn 5p": 31, "Ca 3d": 19, "Sn 5s": 4, "the rest": 11}, "states_at_the_fermi_level_per_eV_per_atom_of_its_element": {"Ca 3d": 0.28, "Rh 4d": 0.4, "Sn 5s": 0.045, "Sn 5p": 0.35}}, "ground_state": {"method": "r²SCAN", "program": "our DFT code", "energy_above_hull_meV_per_atom": 19, "magnetic_order": "none"}, "notes_on_the_results": {"notes": ["Within 1.5 eV of the Fermi level the density of states, per eV and atom and averaged over about 0.1 eV, is highest (0.95) at +0.75 eV. It stays above half of that from +0.58 to +1.08 eV. Within 1.5 eV of the Fermi level it is lowest (0.28) at −0.75 eV."]}, "run_times": {"this_property": ["Our DFT code, r²SCAN single point with density of states, 2 runs (11 atoms, 7×7×7 k-mesh, 12×12×12 k-mesh for the density of states): 17 to 26 s each on 16 vCPUs (AMD EPYC).", "Of these, the runs added for the analysis of the shells (methods run: r²SCAN) used 4.5 vCPU-minutes.", "Of these, the runs added for the analysis of the Fermi level (methods run: r²SCAN) used 6.9 vCPU-minutes.", "A calculation may also rest on runs that weren't added for it."]}}